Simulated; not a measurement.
{"formula": "Ba4Cu3In", "space_group": "Pmm2", "property": "relaxed structure and formation energy", "method": {"name": "r²SCAN", "program": "dft", "known_error": "On alloys and other crystals with few anions or none in our tests, it missed measured formation enthalpies by 0.05 eV per atom and volumes by 1.5% on average. Its competing phases and elements may have used any of our builds. Put on one zero, their energies agreed within 0.13 meV per atom in nine of ten, but about one magnetic run in fifty ended in another state."}, "notes": ["The hull is built from a list of measured and predicted phases of these elements, in the same method. Most of those were relaxed by a learned potential and then loosely by DFT, which in a few left the potential's cell as it was.", "In our tests the cohesive energies of 22 transition metals missed by 0.4 eV per atom on average, and a compound carries its elements' errors in proportion.", "The states at the Fermi level are averaged over about 0.1 eV.", "A label such as Ba1 counts that element's sites, in the structure's order.", "The formation energy is relative to bcc Ba, fcc Cu and tetragonal In.", "Our list of phases has no other structure of this formula, so none was compared."], "caution": "Some of these results are doubtful; see the notes after them.", "structure": {"cell": {"a": 5.022, "b": 4.715, "c": 11.584}, "sites": [["Ba", "1a", 0, 0, 0], ["Ba", "1b", 0, 0.5, 0.3023], ["Ba", "1c", 0.5, 0, 0.4998], ["Ba", "1d", 0.5, 0.5, 0.7773], ["Cu", "1a", 0, 0, 0.6773], ["Cu", "1b", 0, 0.5, 0.5999], ["Cu", "1c", 0.5, 0, 0.2024], ["In", "1d", 0.5, 0.5, 0.0961]], "relaxed_in": "r²SCAN", "before_relaxation": {"source": "a guess, made by putting other elements into a known structure and scaling its cell", "space_group": "Pmm2", "cell": {"a": 4.565, "b": 5.001, "c": 12.294}, "sites": [["Ba", "1a", 0, 0, 0], ["Ba", "1b", 0, 0.5, 0.2927], ["Ba", "1c", 0.5, 0, 0.5097], ["Ba", "1d", 0.5, 0.5, 0.773], ["Cu", "1a", 0, 0, 0.7168], ["Cu", "1b", 0, 0.5, 0.5675], ["Cu", "1c", 0.5, 0, 0.2124], ["In", "1d", 0.5, 0.5, 0.0781]]}}, "values": {"formation_energy_eV_per_atom": -0.091, "energy_above_hull_meV_per_atom": 101, "cohesive_energy_eV_per_atom": 2.87, "band_gap_eV": 0.0, "states_at_fermi_level_per_eV_per_atom": 0.96, "unenhanced_sommerfeld_coefficient_mJ_per_K2_per_mol_of_atoms": 2.25, "density_g_per_cm3": 5.17, "volume_Å3_per_atom": 34.29, "magnetic_order": "none", "dimensions_of_bonding": 3, "is_polar": true, "nearest_neighbours_Å": {"Cu–Cu": 2.52, "Cu–In": 2.66, "Ba–Cu": 3.24}, "neighbours": {"Ba1": "3 Cu (2 at 3.44 and 1 at 3.74 Å), 4 In at 3.62 Å and 6 Ba (2 at 4.22 and 4 at 4.30 Å)", "Ba2": "5 Cu (1 at 3.45 and 4 at 3.63 Å), 2 In at 3.47 Å and 6 Ba (4 at 4.14 and 2 at 4.22 Å)", "Ba3": "7 Cu (2 at 3.24, 1 at 3.45 and 4 at 3.63 Å) and 6 Ba (2 at 3.99 and 4 at 4.14 Å)", "Ba4": "6 Cu (2 at 3.24 and 4 at 3.63 Å, the nearest two 101° apart), 1 In at 3.69 Å and 6 Ba (2 at 3.99 and 4 at 4.30 Å)", "Cu1 and Cu2": "2 Cu at 2.52 Å (138° apart) and 7 Ba at 3.24 to 3.74 Å", "Cu3": "2 In at 2.66 Å (125° apart) and 7 Ba (2 at 3.44, 1 at 3.45 and 4 at 3.63 Å)", "In": "2 Cu at 2.66 Å (125° apart) and 7 Ba (2 at 3.47, 4 at 3.62 and 1 at 3.69 Å)"}, "lowest_mixture_of_other_formulas": [{"formula": "Ba28In11", "space_group": "Imm2", "share_of_atoms": 0.443, "formation_energy_eV_per_atom": -0.395, "structure_is_by_analogy": true}, {"formula": "BaCu3", "space_group": "R-3m", "share_of_atoms": 0.386, "formation_energy_eV_per_atom": -0.028, "structure_is_from": "Alexandria"}, {"formula": "BaCu", "space_group": "P6_3/mmc", "share_of_atoms": 0.171, "formation_energy_eV_per_atom": -0.039, "structure_is_from": "the Materials Project"}], "energy_above_that_mixture_meV_per_atom": 101}, "notes_on_the_results": {"notes": ["DFT reaches this structure both by itself and after a learned potential has taken the relaxation's first steps. No distortion of lower symmetry was looked for, except any that an order of spins or orbitals brings, so the crystal may be unstable against one.", "The crystal's relaxation moved far from the starting structure.", "No lower state came from starting with parallel or opposed spins."]}, "run_times": {"relaxation_and_ground_state": ["The learned potential PET-MAD, first guess at the structure, which DFT may not use (8 atoms): 12 s on 4 vCPUs (Intel Xeon).", "r²SCAN single point, 11 runs (8 atoms): from 19 s (120 k-points, light settings) to 67 s (120 k-points, spin-polarised, light settings) on 4 vCPUs, summing to 7.4 min.", "r²SCAN single point, 2 runs (16 atoms, spin-polarised, light settings): 36 s (60 k-points) and 38 s (75 k-points) on 16 vCPUs (AMD EPYC).", "r²SCAN relaxation, 3 runs (8 atoms): from 15 s (60 k-points, spin-polarised, 2 steps) to 43 s (60 k-points, spin-polarised, 9 steps) on 16 vCPUs (AMD EPYC), summing to 79 s.", "r²SCAN single point with band energies (8 atoms, 168 k-points, bands at 158 k-points): 12 s on 16 vCPUs (AMD EPYC).", "Together these used 74 vCPU-minutes."]}}